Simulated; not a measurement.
{"formula": "Ba6Ca", "space_group": "R-3m", "property": "Bader charges", "method": {"name": "r²SCAN, with Bader's analysis of the density", "program": "our DFT code", "known_error": "In our tests on over 100 crystals, our DFT code's and VASP's mean charges of an element differed by 0.01 e in the median, and by about 0.3 e at most, in perchlorates, where our DFT code's match a calculation with all the electrons."}, "notes": ["Sites are numbered by element in the order of the structure's list, and are given only where an element's atoms differ by 0.05 e or more.", "A Bader charge is not an oxidation state: in a salt it's usually smaller, and in an alloy it also counts how the atoms share the space.", "Our own script averages the atoms' charges, and gives any maximum of the density on a bond between two like atoms of a non-metal or metalloid to those atoms."], "caution": "Some of these results are doubtful; see the notes after them.", "structure": {"cell": {"a": 7.039, "c": 30.338}, "sites": [["Ba", "6c", 0, 0, 0.1398], ["Ba", "6c", 0, 0, 0.2872], ["Ba", "6c", 0, 0, 0.427], ["Ca", "3a", 0, 0, 0]], "relaxed_in": "r²SCAN", "starting_structure": "a calculated one from the Alexandria database"}, "values": {"mean_charges_e": null}, "ground_state": {"method": "r²SCAN", "program": "our DFT code", "energy_above_hull_meV_per_atom": 0, "magnetic_order": "antiferromagnetic"}, "notes_on_the_results": {"notes": ["A run for this analysis departs from the ground state's: a moment differs by 0.23 μB. So one of the two isn't converged, or they are in different states. For that reason its figures, which follow, don't count as the crystal's values.", "Bader charges, in e, as each element's mean: Ba +0.17 and Ca −1.02.", "Where an element's atoms differ, their charges by site are: Ba1 +0.19, Ba2 +0.35 and Ba3 −0.02.", "The atoms' regions have mean volumes, in Å³, of: Ba 59.5 and Ca 77.0.", "The remaining notes are on the crystal's structure and ground state.", "DFT often gives a metal weak moments that the real one lacks, so this one's may not be real.", "In its magnetic order, a distortion strains the crystal by up to 0.9% and shifts atoms by up to 0.06 Å, which is averaged out in the structure that is given."]}, "run_times": {"this_property": ["Our DFT code, r²SCAN single point with Bader charges (14 atoms, 120 k-points, spin-polarised): 12 min on 16 vCPUs (AMD EPYC)."]}}